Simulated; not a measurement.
{"formula": "Mg2ZnTe3", "space_group": "Cc", "property": "surface energy and band edges", "of": {"face": "(0 1 0)", "termination": "MgZnTe2, with MgTe at 2.19 Å beneath it as cut"}, "method": {"name": "r²SCAN+rVV10 on a slab, with HSE06 for the band edges that are marked so", "program": "dft", "known_error": "In our tests on ten faces, ionisation energies were on average 0.4 eV off in HSE06 and 0.8 in r²SCAN, and up to 1.1 and 1.7 too low (MgO), and seven faces' affinities 0.3 and 0.4 eV off on average, and up to 0.9 and 1.2; the surface energy is untested."}, "notes": ["The cut breaks 3.5 Mg–Te (2.78 Å) and 3.5 Zn–Te (2.65 Å) bonds per nm², for the two new faces together.", "The slab is bare and stoichiometric. A learned potential (PET-OMat) chose its cut and starting positions, from which r²SCAN+rVV10 relaxed it, with its middle held. A reconstruction may have been missed.", "The remaining notes are on the crystal's structure and ground state.", "The gap in r²SCAN+rVV10 is typically 20 to 30% too narrow, by our tests.", "With spin–orbit coupling a gap in r²SCAN+rVV10 is usually too narrow, so it needn't be nearer the real one than the gap without."], "values": {"surface_energy_J_per_m2": 0.44, "ionisation_energy_eV": 5.92, "electron_affinity_eV": 3.32, "ionisation_energy_hse06_eV": 6.16, "electron_affinity_hse06_eV": 3.23, "gap_at_face_eV": 2.6, "tensile_surface_stress_averaged_over_directions_N_per_m": 0.2, "outer_atoms_move_out_from_slab_middle_A": {"Mg": -0.47, "Te": 0.19, "Zn": -0.57}}, "structure": {"cell": {"a": 7.737, "b": 13.444, "c": 7.714, "beta": 109.17}, "sites": [["Mg", "4a", 0, 0.0841, 0], ["Mg", "4a", 0.0006, 0.253, 0.5006], ["Zn", "4a", 0.0012, 0.4199, 0.0014], ["Te", "4a", 0.3633, 0.4159, 0.1189], ["Te", "4a", 0.3799, 0.2421, 0.6199], ["Te", "4a", 0.3824, 0.077, 0.1364]], "relaxed_in": "r²SCAN+rVV10", "starting_structure": "a calculated one from the Alexandria database", "slab": {"atoms": 36, "thickness_A": 20.2, "surface_cell": {"a": 7.71, "b": 7.74, "gamma": 109.2}}}, "ground_state": {"method": "r²SCAN+rVV10", "program": "dft", "energy_above_hull_meV_per_atom": 14, "magnetic_order": "none"}, "notes_on_the_results": {"notes": ["The values leave out spin–orbit coupling, which takes the crystal's gap from 2.60 to 2.35 eV, and can move both band edges."]}, "run_times": {"this_property": ["The learned potential PET-OMat, first guess at the structure, which DFT may not use (12 atoms): 13 s on 4 vCPUs (AMD EPYC).", "The learned potential PET-OMat, screening and relaxations of candidate slabs, 3 runs (at most 128 atoms): from 36 s (1 face) to 3.9 min (15 faces) on 16 vCPUs (Intel Xeon), summing to 5.2 min.", "r²SCAN+rVV10 relaxation in a fixed cell, 6 runs (cell with vacuum): from 26 s (24 atoms, 9 k-points, 4 steps) to 2.4 min (96 atoms, 4 k-points, 4 steps) on 16 vCPUs (AMD EPYC), summing to 7.2 min.", "r²SCAN+rVV10 single point, 10 runs (cell with vacuum): from 16 s (24 atoms, 9 k-points) to 78 s (96 atoms, 4 k-points) on 16 vCPUs (AMD EPYC), summing to 7.3 min.", "r²SCAN+rVV10 single point, 4 runs: from 19 s (12 atoms, 33 k-points) to 30 s (24 atoms, 4 k-points, cell with vacuum) on 4 vCPUs (AMD EPYC), summing to 94 s.", "r²SCAN+rVV10 single point with band energies, 3 runs (cell with vacuum): from 50 s (36 atoms, 9 k-points, bands at 20 k-points) to 4.9 min (96 atoms, 4 k-points, bands at 12 k-points) on 16 vCPUs (AMD EPYC), summing to 9.6 min.", "r²SCAN+rVV10 single point with band energies (12 atoms, 3×3×3 k-mesh, bands at 1 k-point): 12 s on 4 vCPUs (AMD EPYC).", "HSE06 single point with band energies (12 atoms, 3×3×3 k-mesh, bands at 3 k-points): 56 s on 16 vCPUs (Intel Xeon).", "HSE06 single point, 3 runs (cell with vacuum): from 38 s (24 atoms, 4 k-points) to 2.3 min (60 atoms, 2 k-points) on 16 vCPUs (AMD EPYC), summing to 4.1 min.", "Together these used 9.3 vCPU-hours.", "These runs were for 3 cuts of its faces together."]}}